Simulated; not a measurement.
{"series": "on β-Si₃N₄(0001) with 6.0 NH₂ and 6.0 NH per nm²: a precursor of Si binds at N–H and loses H as H₂", "what_changes": "the rest of the precursor", "about": "These values are gathered from the members' own records, and the series may have further members that aren't given here. A pair of members is compared in the methods that have both. The methods disagree on it if two put it in opposite orders, each by more than any stated margin, and it's otherwise too close to tell if one is within that margin. Signs are counted likewise. A percentage is null where the mean size is within the margin. Agreement between methods doesn't show that they're right.", "quantities": [{"quantity": "the barrier from the lowest earlier minimum on the surface to the saddle, in eV", "methods_and_checks": ["Plane-wave PAW DFT on slabs in VASP 6.6.1, with no zero-point terms. A learned potential proposed the structures, r²SCAN+rVV10 converged them, and any other method is a single point on those. This sort of step missed our check against measurements. Against 4 measured apparent activation energies, of silanes with silica's OH and of water with Al–CH₃, with zero-point terms added, r²SCAN+rVV10 was off by 0.27 eV on average (31% of their mean size), and too low in 2. On the same structures the error was 0.26 eV (30%) in HSE06-D3(BJ), 0.28 eV (33%) in rev-vdW-DF2, 0.48 eV (56%) in RPBE. Of 5 differences over 0.3 eV between those cases, r²SCAN+rVV10 had the right sign in 3, and was off by 0.45 eV (55%) on average. One reference was measured in supercritical CO₂, and one is our slope through two measured rates. No barrier of a metal precursor, or on a nitride, was checked. As a rough test of energies, one molecule's ligand exchanges in r²SCAN+rVV10 released this share of a whole cycle's measured heat, which includes the film's condensation: 72% for Al₂O₃. These checks, and any counts of repeated searches, are from calculations in our DFT code, another code. On our DFT code's structures for 81 cases, VASP's barriers and energies differed from that code's by a mean 0.016 eV in r²SCAN+rVV10 (1.4% of their mean size), by 0.009 eV or less in HSE06-D3(BJ) and RPBE (under 1%), and by 0.031 eV in rev-vdW-DF2 (3%). In the 38 quickest of 64 cases that were repeated whole, r²SCAN+rVV10's values differed by a median 0.013 eV (1%). But three of those searches ended with another path or site, and had values up to fourfold, or 1.5 eV, apart. RPBE has no dispersion term, so can put a state that dispersion binds, as it does a large adsorbed molecule, far too high. The methods' agreement is therefore also counted without it. A value “on a cluster” is a hybrid's on the slab, corrected to the named method on a cluster that is cut from it, and so isn't independent of that hybrid's."], "members": [{"member": "SiHCl₃", "r²SCAN+rVV10": 1.28, "CCSD(T) on a cluster": 1.49, "HSE06-D3(BJ)": 1.28, "rev-vdW-DF2": 1.22, "RPBE": 1.37, "ωB97M-V on a cluster": 1.48}, {"member": "SiHMe₃", "r²SCAN+rVV10": 1.88, "HSE06-D3(BJ)": 1.82, "rev-vdW-DF2": 1.83, "RPBE": 2.26}, {"member": "SiH₂(NEt₂)₂", "r²SCAN+rVV10": 1.42, "HSE06-D3(BJ)": 1.39, "rev-vdW-DF2": 1.4, "RPBE": 1.74, "ωB97M-V on a cluster": 1.52}, {"member": "SiH₂(NHtBu)₂", "note": "Its own record lists a doubt.", "r²SCAN+rVV10": 1.47, "HSE06-D3(BJ)": 1.44, "rev-vdW-DF2": 1.43, "RPBE": 1.67}, {"member": "SiH₂Cl₂", "note": "Its own record lists a doubt.", "r²SCAN+rVV10": 1.17, "CCSD(T) on a cluster": 1.41, "HSE06-D3(BJ)": 1.18, "rev-vdW-DF2": 1.15, "RPBE": 1.21, "ωB97M-V on a cluster": 1.41}, {"member": "SiH₂I₂", "r²SCAN+rVV10": 1.49, "CCSD(T) on a cluster": 1.63, "HSE06-D3(BJ)": 1.5, "rev-vdW-DF2": 1.4, "RPBE": 1.43, "ωB97M-V on a cluster": 1.65}, {"member": "SiH₂Me₂", "r²SCAN+rVV10": 1.54, "CCSD(T) on a cluster": 1.66, "HSE06-D3(BJ)": 1.48, "rev-vdW-DF2": 1.5, "RPBE": 1.88, "ωB97M-V on a cluster": 1.59}, {"member": "SiH₃(NiPr₂)", "note": "Its own record lists a doubt.", "r²SCAN+rVV10": 1.45, "CCSD(T) on a cluster": 1.61, "HSE06-D3(BJ)": 1.42, "rev-vdW-DF2": 1.42, "RPBE": 1.65, "ωB97M-V on a cluster": 1.59}, {"member": "SiH₃Me", "r²SCAN+rVV10": 1.46, "CCSD(T) on a cluster": 1.61, "HSE06-D3(BJ)": 1.43, "rev-vdW-DF2": 1.44, "RPBE": 1.72, "ωB97M-V on a cluster": 1.55}, {"member": "Si₂H₆", "r²SCAN+rVV10": 1.45, "CCSD(T) on a cluster": 1.63, "HSE06-D3(BJ)": 1.41, "rev-vdW-DF2": 1.37, "RPBE": 1.37, "ωB97M-V on a cluster": 1.57}], "agreement": {"margin": 0.03, "all methods but CCSD(T) on a cluster and RPBE and ωB97M-V on a cluster": {"on_each_member's_sign": {"agree": 10, "disagree": 0}, "on_each_pair's_order": {"agree": 30, "disagree": 1, "too_close_to_tell": 14}}, "all methods": {"on_each_member's_sign": {"agree": 10, "disagree": 0}, "on_each_pair's_order": {"agree": 26, "disagree": 9, "too_close_to_tell": 10}}, "HSE06-D3(BJ) against r²SCAN+rVV10": {"on_each_member's_sign": {"agree": 10, "disagree": 0}, "on_each_pair's_order": {"agree": 34, "disagree": 0, "too_close_to_tell": 11}, "mean_difference": -0.026, "mean_absolute_difference_as_percent_of_the_mean_size": 2.1, "mean_absolute_difference_in_changes_between_members_as_percent_of_their_mean_size": 15.3}, "rev-vdW-DF2 against r²SCAN+rVV10": {"on_each_member's_sign": {"agree": 10, "disagree": 0}, "on_each_pair's_order": {"agree": 31, "disagree": 0, "too_close_to_tell": 14}, "mean_difference": -0.045, "mean_absolute_difference_as_percent_of_the_mean_size": 3.1, "mean_absolute_difference_in_changes_between_members_as_percent_of_their_mean_size": 15.2}, "RPBE against r²SCAN+rVV10": {"on_each_member's_sign": {"agree": 10, "disagree": 0}, "on_each_pair's_order": {"agree": 30, "disagree": 3, "too_close_to_tell": 12}, "mean_difference": 0.169, "mean_absolute_difference_as_percent_of_the_mean_size": 13.5, "mean_absolute_difference_in_changes_between_members_as_percent_of_their_mean_size": 102.5}, "ωB97M-V on a cluster against r²SCAN+rVV10": {"on_each_member's_sign": {"agree": 8, "disagree": 0}, "on_each_pair's_order": {"agree": 18, "disagree": 1, "too_close_to_tell": 9}, "mean_difference": 0.138, "mean_absolute_difference_as_percent_of_the_mean_size": 9.8, "mean_absolute_difference_in_changes_between_members_as_percent_of_their_mean_size": 55.3}, "CCSD(T) on a cluster against r²SCAN+rVV10": {"on_each_member's_sign": {"agree": 7, "disagree": 0}, "on_each_pair's_order": {"agree": 13, "disagree": 0, "too_close_to_tell": 8}, "mean_difference": 0.171, "mean_absolute_difference_as_percent_of_the_mean_size": 12.2, "mean_absolute_difference_in_changes_between_members_as_percent_of_their_mean_size": 34.4}}}, {"quantity": "the largest rise on the whole way from the reactants to the products, any desorption included, in eV", "methods_and_checks": ["Plane-wave PAW DFT on slabs in VASP 6.6.1, with no zero-point terms. A learned potential proposed the structures, r²SCAN+rVV10 converged them, and any other method is a single point on those. This sort of step missed our check against measurements. Against 4 measured apparent activation energies, of silanes with silica's OH and of water with Al–CH₃, with zero-point terms added, r²SCAN+rVV10 was off by 0.27 eV on average (31% of their mean size), and too low in 2. On the same structures the error was 0.26 eV (30%) in HSE06-D3(BJ), 0.28 eV (33%) in rev-vdW-DF2, 0.48 eV (56%) in RPBE. Of 5 differences over 0.3 eV between those cases, r²SCAN+rVV10 had the right sign in 3, and was off by 0.45 eV (55%) on average. One reference was measured in supercritical CO₂, and one is our slope through two measured rates. No barrier of a metal precursor, or on a nitride, was checked. As a rough test of energies, one molecule's ligand exchanges in r²SCAN+rVV10 released this share of a whole cycle's measured heat, which includes the film's condensation: 72% for Al₂O₃. These checks, and any counts of repeated searches, are from calculations in our DFT code, another code. On our DFT code's structures for 81 cases, VASP's barriers and energies differed from that code's by a mean 0.016 eV in r²SCAN+rVV10 (1.4% of their mean size), by 0.009 eV or less in HSE06-D3(BJ) and RPBE (under 1%), and by 0.031 eV in rev-vdW-DF2 (3%). In the 38 quickest of 64 cases that were repeated whole, r²SCAN+rVV10's values differed by a median 0.013 eV (1%). But three of those searches ended with another path or site, and had values up to fourfold, or 1.5 eV, apart. RPBE has no dispersion term, so can put a state that dispersion binds, as it does a large adsorbed molecule, far too high. The methods' agreement is therefore also counted without it. A value “on a cluster” is a hybrid's on the slab, corrected to the named method on a cluster that is cut from it, and so isn't independent of that hybrid's."], "members": [{"member": "SiHCl₃", "r²SCAN+rVV10": 1.28, "CCSD(T) on a cluster": 1.49, "HSE06-D3(BJ)": 1.28, "rev-vdW-DF2": 1.22, "RPBE": 1.79, "ωB97M-V on a cluster": 1.48}, {"member": "SiHMe₃", "r²SCAN+rVV10": 1.88, "HSE06-D3(BJ)": 1.82, "rev-vdW-DF2": 1.83, "RPBE": 2.49}, {"member": "SiH₂(NEt₂)₂", "r²SCAN+rVV10": 1.42, "HSE06-D3(BJ)": 1.39, "rev-vdW-DF2": 1.4, "RPBE": 2.3, "ωB97M-V on a cluster": 1.52}, {"member": "SiH₂(NHtBu)₂", "note": "Its own record lists a doubt.", "r²SCAN+rVV10": 1.47, "HSE06-D3(BJ)": 1.44, "rev-vdW-DF2": 1.43, "RPBE": 2.1}, {"member": "SiH₂Cl₂", "note": "Its own record lists a doubt.", "r²SCAN+rVV10": 1.17, "CCSD(T) on a cluster": 1.41, "HSE06-D3(BJ)": 1.18, "rev-vdW-DF2": 1.15, "RPBE": 1.59, "ωB97M-V on a cluster": 1.41}, {"member": "SiH₂I₂", "r²SCAN+rVV10": 1.49, "CCSD(T) on a cluster": 1.63, "HSE06-D3(BJ)": 1.5, "rev-vdW-DF2": 1.4, "RPBE": 1.71, "ωB97M-V on a cluster": 1.65}, {"member": "SiH₂Me₂", "r²SCAN+rVV10": 1.54, "CCSD(T) on a cluster": 1.66, "HSE06-D3(BJ)": 1.48, "rev-vdW-DF2": 1.5, "RPBE": 2.06, "ωB97M-V on a cluster": 1.59}, {"member": "SiH₃(NiPr₂)", "note": "Its own record lists a doubt.", "r²SCAN+rVV10": 1.45, "CCSD(T) on a cluster": 1.61, "HSE06-D3(BJ)": 1.42, "rev-vdW-DF2": 1.42, "RPBE": 2.03, "ωB97M-V on a cluster": 1.59}, {"member": "SiH₃Me", "r²SCAN+rVV10": 1.46, "CCSD(T) on a cluster": 1.61, "HSE06-D3(BJ)": 1.43, "rev-vdW-DF2": 1.44, "RPBE": 1.85, "ωB97M-V on a cluster": 1.55}, {"member": "Si₂H₆", "r²SCAN+rVV10": 1.45, "CCSD(T) on a cluster": 1.63, "HSE06-D3(BJ)": 1.41, "rev-vdW-DF2": 1.37, "RPBE": 1.81, "ωB97M-V on a cluster": 1.57}], "agreement": {"margin": 0.03, "all methods but CCSD(T) on a cluster and RPBE and ωB97M-V on a cluster": {"on_each_member's_sign": {"agree": 10, "disagree": 0}, "on_each_pair's_order": {"agree": 30, "disagree": 1, "too_close_to_tell": 14}}, "all methods": {"on_each_member's_sign": {"agree": 10, "disagree": 0}, "on_each_pair's_order": {"agree": 23, "disagree": 13, "too_close_to_tell": 9}}, "HSE06-D3(BJ) against r²SCAN+rVV10": {"on_each_member's_sign": {"agree": 10, "disagree": 0}, "on_each_pair's_order": {"agree": 34, "disagree": 0, "too_close_to_tell": 11}, "mean_difference": -0.026, "mean_absolute_difference_as_percent_of_the_mean_size": 2.1, "mean_absolute_difference_in_changes_between_members_as_percent_of_their_mean_size": 15.3}, "rev-vdW-DF2 against r²SCAN+rVV10": {"on_each_member's_sign": {"agree": 10, "disagree": 0}, "on_each_pair's_order": {"agree": 31, "disagree": 0, "too_close_to_tell": 14}, "mean_difference": -0.045, "mean_absolute_difference_as_percent_of_the_mean_size": 3.1, "mean_absolute_difference_in_changes_between_members_as_percent_of_their_mean_size": 15.2}, "RPBE against r²SCAN+rVV10": {"on_each_member's_sign": {"agree": 10, "disagree": 0}, "on_each_pair's_order": {"agree": 25, "disagree": 8, "too_close_to_tell": 12}, "mean_difference": 0.512, "mean_absolute_difference_as_percent_of_the_mean_size": 35.0, "mean_absolute_difference_in_changes_between_members_as_percent_of_their_mean_size": 109.2}, "ωB97M-V on a cluster against r²SCAN+rVV10": {"on_each_member's_sign": {"agree": 8, "disagree": 0}, "on_each_pair's_order": {"agree": 18, "disagree": 1, "too_close_to_tell": 9}, "mean_difference": 0.138, "mean_absolute_difference_as_percent_of_the_mean_size": 9.8, "mean_absolute_difference_in_changes_between_members_as_percent_of_their_mean_size": 55.3}, "CCSD(T) on a cluster against r²SCAN+rVV10": {"on_each_member's_sign": {"agree": 7, "disagree": 0}, "on_each_pair's_order": {"agree": 13, "disagree": 0, "too_close_to_tell": 8}, "mean_difference": 0.171, "mean_absolute_difference_as_percent_of_the_mean_size": 12.2, "mean_absolute_difference_in_changes_between_members_as_percent_of_their_mean_size": 34.4}}}, {"quantity": "the saddle's energy from the gas, in eV", "methods_and_checks": ["Plane-wave PAW DFT on slabs in VASP 6.6.1, with no zero-point terms. A learned potential proposed the structures, r²SCAN+rVV10 converged them, and any other method is a single point on those. This sort of step missed our check against measurements. Against 4 measured apparent activation energies, of silanes with silica's OH and of water with Al–CH₃, with zero-point terms added, r²SCAN+rVV10 was off by 0.27 eV on average (31% of their mean size), and too low in 2. On the same structures the error was 0.26 eV (30%) in HSE06-D3(BJ), 0.28 eV (33%) in rev-vdW-DF2, 0.48 eV (56%) in RPBE. Of 5 differences over 0.3 eV between those cases, r²SCAN+rVV10 had the right sign in 3, and was off by 0.45 eV (55%) on average. One reference was measured in supercritical CO₂, and one is our slope through two measured rates. No barrier of a metal precursor, or on a nitride, was checked. As a rough test of energies, one molecule's ligand exchanges in r²SCAN+rVV10 released this share of a whole cycle's measured heat, which includes the film's condensation: 72% for Al₂O₃. These checks, and any counts of repeated searches, are from calculations in our DFT code, another code. On our DFT code's structures for 81 cases, VASP's barriers and energies differed from that code's by a mean 0.016 eV in r²SCAN+rVV10 (1.4% of their mean size), by 0.009 eV or less in HSE06-D3(BJ) and RPBE (under 1%), and by 0.031 eV in rev-vdW-DF2 (3%). In the 38 quickest of 64 cases that were repeated whole, r²SCAN+rVV10's values differed by a median 0.013 eV (1%). But three of those searches ended with another path or site, and had values up to fourfold, or 1.5 eV, apart. RPBE has no dispersion term, so can put a state that dispersion binds, as it does a large adsorbed molecule, far too high. The methods' agreement is therefore also counted without it. A value “on a cluster” is a hybrid's on the slab, corrected to the named method on a cluster that is cut from it, and so isn't independent of that hybrid's."], "members": [{"member": "SiHCl₃", "r²SCAN+rVV10": 0.63, "CCSD(T) on a cluster": 0.8, "HSE06-D3(BJ)": 0.54, "rev-vdW-DF2": 0.67, "RPBE": 1.79, "ωB97M-V on a cluster": 0.76}, {"member": "SiHMe₃", "r²SCAN+rVV10": 1.45, "CCSD(T) on a cluster": 1.53, "HSE06-D3(BJ)": 1.35, "rev-vdW-DF2": 1.45, "RPBE": 2.49, "ωB97M-V on a cluster": 1.48}, {"member": "SiH₂(NEt₂)₂", "r²SCAN+rVV10": 0.7, "HSE06-D3(BJ)": 0.63, "rev-vdW-DF2": 0.78, "RPBE": 2.3, "ωB97M-V on a cluster": 0.77}, {"member": "SiH₂(NHtBu)₂", "note": "Its own record lists a doubt.", "r²SCAN+rVV10": 0.72, "HSE06-D3(BJ)": 0.64, "rev-vdW-DF2": 0.78, "RPBE": 2.1, "ωB97M-V on a cluster": 0.8}, {"member": "SiH₂Cl₂", "note": "Its own record lists a doubt.", "r²SCAN+rVV10": 0.59, "CCSD(T) on a cluster": 0.79, "HSE06-D3(BJ)": 0.52, "rev-vdW-DF2": 0.65, "RPBE": 1.59, "ωB97M-V on a cluster": 0.76}, {"member": "SiH₂I₂", "r²SCAN+rVV10": 0.8, "CCSD(T) on a cluster": 0.87, "HSE06-D3(BJ)": 0.62, "rev-vdW-DF2": 0.79, "RPBE": 1.71, "ωB97M-V on a cluster": 0.84}, {"member": "SiH₂Me₂", "r²SCAN+rVV10": 1.19, "CCSD(T) on a cluster": 1.27, "HSE06-D3(BJ)": 1.07, "rev-vdW-DF2": 1.18, "RPBE": 2.06, "ωB97M-V on a cluster": 1.2}, {"member": "SiH₃(NiPr₂)", "note": "Its own record lists a doubt.", "r²SCAN+rVV10": 0.89, "CCSD(T) on a cluster": 1.01, "HSE06-D3(BJ)": 0.8, "rev-vdW-DF2": 0.94, "RPBE": 2.03, "ωB97M-V on a cluster": 0.98}, {"member": "SiH₃Me", "r²SCAN+rVV10": 1.16, "CCSD(T) on a cluster": 1.28, "HSE06-D3(BJ)": 1.07, "rev-vdW-DF2": 1.16, "RPBE": 1.85, "ωB97M-V on a cluster": 1.22}, {"member": "Si₂H₆", "r²SCAN+rVV10": 1.1, "CCSD(T) on a cluster": 1.21, "HSE06-D3(BJ)": 0.97, "rev-vdW-DF2": 1.08, "RPBE": 1.81, "ωB97M-V on a cluster": 1.14}], "agreement": {"margin": 0.03, "all methods but CCSD(T) on a cluster and RPBE and ωB97M-V on a cluster": {"on_each_member's_sign": {"agree": 10, "disagree": 0}, "on_each_pair's_order": {"agree": 40, "disagree": 0, "too_close_to_tell": 5}}, "all methods": {"on_each_member's_sign": {"agree": 10, "disagree": 0}, "on_each_pair's_order": {"agree": 25, "disagree": 13, "too_close_to_tell": 7}}, "HSE06-D3(BJ) against r²SCAN+rVV10": {"on_each_member's_sign": {"agree": 10, "disagree": 0}, "on_each_pair's_order": {"agree": 40, "disagree": 0, "too_close_to_tell": 5}, "mean_difference": -0.102, "mean_absolute_difference_as_percent_of_the_mean_size": 11.1, "mean_absolute_difference_in_changes_between_members_as_percent_of_their_mean_size": 10.8}, "rev-vdW-DF2 against r²SCAN+rVV10": {"on_each_member's_sign": {"agree": 10, "disagree": 0}, "on_each_pair's_order": {"agree": 40, "disagree": 0, "too_close_to_tell": 5}, "mean_difference": 0.025, "mean_absolute_difference_as_percent_of_the_mean_size": 3.6, "mean_absolute_difference_in_changes_between_members_as_percent_of_their_mean_size": 12.7}, "RPBE against r²SCAN+rVV10": {"on_each_member's_sign": {"agree": 10, "disagree": 0}, "on_each_pair's_order": {"agree": 28, "disagree": 13, "too_close_to_tell": 4}, "mean_difference": 1.05, "mean_absolute_difference_as_percent_of_the_mean_size": 113.8, "mean_absolute_difference_in_changes_between_members_as_percent_of_their_mean_size": 99.1}, "ωB97M-V on a cluster against r²SCAN+rVV10": {"on_each_member's_sign": {"agree": 10, "disagree": 0}, "on_each_pair's_order": {"agree": 40, "disagree": 0, "too_close_to_tell": 5}, "mean_difference": 0.072, "mean_absolute_difference_as_percent_of_the_mean_size": 7.8, "mean_absolute_difference_in_changes_between_members_as_percent_of_their_mean_size": 16.6}, "CCSD(T) on a cluster against r²SCAN+rVV10": {"on_each_member's_sign": {"agree": 8, "disagree": 0}, "on_each_pair's_order": {"agree": 26, "disagree": 0, "too_close_to_tell": 2}, "mean_difference": 0.119, "mean_absolute_difference_as_percent_of_the_mean_size": 12.2, "mean_absolute_difference_in_changes_between_members_as_percent_of_their_mean_size": 14.7}}}, {"quantity": "the adsorption energy, in eV", "methods_and_checks": ["Plane-wave PAW DFT on slabs in VASP 6.6.1, with no zero-point terms. A learned potential proposed the structures, r²SCAN+rVV10 converged them, and any other method is a single point on those. This sort of step missed our check against measurements. Against 4 measured apparent activation energies, of silanes with silica's OH and of water with Al–CH₃, with zero-point terms added, r²SCAN+rVV10 was off by 0.27 eV on average (31% of their mean size), and too low in 2. On the same structures the error was 0.26 eV (30%) in HSE06-D3(BJ), 0.28 eV (33%) in rev-vdW-DF2, 0.48 eV (56%) in RPBE. Of 5 differences over 0.3 eV between those cases, r²SCAN+rVV10 had the right sign in 3, and was off by 0.45 eV (55%) on average. One reference was measured in supercritical CO₂, and one is our slope through two measured rates. No barrier of a metal precursor, or on a nitride, was checked. As a rough test of energies, one molecule's ligand exchanges in r²SCAN+rVV10 released this share of a whole cycle's measured heat, which includes the film's condensation: 72% for Al₂O₃. These checks, and any counts of repeated searches, are from calculations in our DFT code, another code. On our DFT code's structures for 81 cases, VASP's barriers and energies differed from that code's by a mean 0.016 eV in r²SCAN+rVV10 (1.4% of their mean size), by 0.009 eV or less in HSE06-D3(BJ) and RPBE (under 1%), and by 0.031 eV in rev-vdW-DF2 (3%). In the 38 quickest of 64 cases that were repeated whole, r²SCAN+rVV10's values differed by a median 0.013 eV (1%). But three of those searches ended with another path or site, and had values up to fourfold, or 1.5 eV, apart. RPBE has no dispersion term, so can put a state that dispersion binds, as it does a large adsorbed molecule, far too high. The methods' agreement is therefore also counted without it. A value “on a cluster” is a hybrid's on the slab, corrected to the named method on a cluster that is cut from it, and so isn't independent of that hybrid's."], "members": [{"member": "SiHCl₃", "r²SCAN+rVV10": -0.65, "CCSD(T) on a cluster": -0.69, "HSE06-D3(BJ)": -0.74, "rev-vdW-DF2": -0.55, "RPBE": 0.42, "ωB97M-V on a cluster": -0.72}, {"member": "SiHMe₃", "r²SCAN+rVV10": -0.43, "HSE06-D3(BJ)": -0.47, "rev-vdW-DF2": -0.38, "RPBE": 0.23}, {"member": "SiH₂(NEt₂)₂", "r²SCAN+rVV10": -0.72, "HSE06-D3(BJ)": -0.77, "rev-vdW-DF2": -0.62, "RPBE": 0.56, "ωB97M-V on a cluster": -0.74}, {"member": "SiH₂(NHtBu)₂", "note": "Its own record lists a doubt.", "r²SCAN+rVV10": -0.75, "HSE06-D3(BJ)": -0.8, "rev-vdW-DF2": -0.65, "RPBE": 0.43}, {"member": "SiH₂Cl₂", "note": "Its own record lists a doubt.", "r²SCAN+rVV10": -0.58, "CCSD(T) on a cluster": -0.62, "HSE06-D3(BJ)": -0.66, "rev-vdW-DF2": -0.5, "RPBE": 0.38, "ωB97M-V on a cluster": -0.64}, {"member": "SiH₂I₂", "r²SCAN+rVV10": -0.68, "CCSD(T) on a cluster": -0.76, "HSE06-D3(BJ)": -0.88, "rev-vdW-DF2": -0.61, "RPBE": 0.28, "ωB97M-V on a cluster": -0.81}, {"member": "SiH₂Me₂", "r²SCAN+rVV10": -0.35, "CCSD(T) on a cluster": -0.39, "HSE06-D3(BJ)": -0.41, "rev-vdW-DF2": -0.33, "RPBE": 0.18, "ωB97M-V on a cluster": -0.39}, {"member": "SiH₃(NiPr₂)", "note": "Its own record lists a doubt.", "r²SCAN+rVV10": -0.56, "CCSD(T) on a cluster": -0.6, "HSE06-D3(BJ)": -0.61, "rev-vdW-DF2": -0.49, "RPBE": 0.38, "ωB97M-V on a cluster": -0.62}, {"member": "SiH₃Me", "r²SCAN+rVV10": -0.3, "CCSD(T) on a cluster": -0.33, "HSE06-D3(BJ)": -0.35, "rev-vdW-DF2": -0.29, "RPBE": 0.13, "ωB97M-V on a cluster": -0.33}, {"member": "Si₂H₆", "r²SCAN+rVV10": -0.35, "CCSD(T) on a cluster": -0.42, "HSE06-D3(BJ)": -0.44, "rev-vdW-DF2": -0.29, "RPBE": 0.44, "ωB97M-V on a cluster": -0.43}], "agreement": {"margin": 0.03, "all methods but CCSD(T) on a cluster and RPBE and ωB97M-V on a cluster": {"on_each_member's_sign": {"agree": 10, "disagree": 0}, "on_each_pair's_order": {"agree": 36, "disagree": 2, "too_close_to_tell": 7}}, "all methods": {"on_each_member's_sign": {"agree": 0, "disagree": 10}, "on_each_pair's_order": {"agree": 5, "disagree": 33, "too_close_to_tell": 7}}, "HSE06-D3(BJ) against r²SCAN+rVV10": {"on_each_member's_sign": {"agree": 10, "disagree": 0}, "on_each_pair's_order": {"agree": 37, "disagree": 2, "too_close_to_tell": 6}, "mean_difference": -0.076, "mean_absolute_difference_as_percent_of_the_mean_size": 14.2, "mean_absolute_difference_in_changes_between_members_as_percent_of_their_mean_size": 22.5}, "rev-vdW-DF2 against r²SCAN+rVV10": {"on_each_member's_sign": {"agree": 10, "disagree": 0}, "on_each_pair's_order": {"agree": 39, "disagree": 0, "too_close_to_tell": 6}, "mean_difference": 0.066, "mean_absolute_difference_as_percent_of_the_mean_size": 12.3, "mean_absolute_difference_in_changes_between_members_as_percent_of_their_mean_size": 18.7}, "RPBE against r²SCAN+rVV10": {"on_each_member's_sign": {"agree": 0, "disagree": 10}, "on_each_pair's_order": {"agree": 6, "disagree": 32, "too_close_to_tell": 7}, "mean_difference": 0.88, "mean_absolute_difference_as_percent_of_the_mean_size": 163.9, "mean_absolute_difference_in_changes_between_members_as_percent_of_their_mean_size": 164.8}, "ωB97M-V on a cluster against r²SCAN+rVV10": {"on_each_member's_sign": {"agree": 8, "disagree": 0}, "on_each_pair's_order": {"agree": 23, "disagree": 1, "too_close_to_tell": 4}, "mean_difference": -0.0613, "mean_absolute_difference_as_percent_of_the_mean_size": 11.7, "mean_absolute_difference_in_changes_between_members_as_percent_of_their_mean_size": 20.1}, "CCSD(T) on a cluster against r²SCAN+rVV10": {"on_each_member's_sign": {"agree": 7, "disagree": 0}, "on_each_pair's_order": {"agree": 18, "disagree": 0, "too_close_to_tell": 3}, "mean_difference": -0.0486, "mean_absolute_difference_as_percent_of_the_mean_size": 9.8, "mean_absolute_difference_in_changes_between_members_as_percent_of_their_mean_size": 10.7}}}, {"quantity": "the reaction energy, in eV", "methods_and_checks": ["Plane-wave PAW DFT on slabs in VASP 6.6.1, with no zero-point terms. A learned potential proposed the structures, r²SCAN+rVV10 converged them, and any other method is a single point on those. This sort of step missed our check against measurements. Against 4 measured apparent activation energies, of silanes with silica's OH and of water with Al–CH₃, with zero-point terms added, r²SCAN+rVV10 was off by 0.27 eV on average (31% of their mean size), and too low in 2. On the same structures the error was 0.26 eV (30%) in HSE06-D3(BJ), 0.28 eV (33%) in rev-vdW-DF2, 0.48 eV (56%) in RPBE. Of 5 differences over 0.3 eV between those cases, r²SCAN+rVV10 had the right sign in 3, and was off by 0.45 eV (55%) on average. One reference was measured in supercritical CO₂, and one is our slope through two measured rates. No barrier of a metal precursor, or on a nitride, was checked. As a rough test of energies, one molecule's ligand exchanges in r²SCAN+rVV10 released this share of a whole cycle's measured heat, which includes the film's condensation: 72% for Al₂O₃. These checks, and any counts of repeated searches, are from calculations in our DFT code, another code. On our DFT code's structures for 81 cases, VASP's barriers and energies differed from that code's by a mean 0.016 eV in r²SCAN+rVV10 (1.4% of their mean size), by 0.009 eV or less in HSE06-D3(BJ) and RPBE (under 1%), and by 0.031 eV in rev-vdW-DF2 (3%). In the 38 quickest of 64 cases that were repeated whole, r²SCAN+rVV10's values differed by a median 0.013 eV (1%). But three of those searches ended with another path or site, and had values up to fourfold, or 1.5 eV, apart. RPBE has no dispersion term, so can put a state that dispersion binds, as it does a large adsorbed molecule, far too high. The methods' agreement is therefore also counted without it. A value “on a cluster” is a hybrid's on the slab, corrected to the named method on a cluster that is cut from it, and so isn't independent of that hybrid's."], "members": [{"member": "SiHCl₃", "r²SCAN+rVV10": -1.12, "CCSD(T) on a cluster": -1.19, "HSE06-D3(BJ)": -1.19, "rev-vdW-DF2": -1.06, "RPBE": -0.28, "ωB97M-V on a cluster": -1.16}, {"member": "SiHMe₃", "r²SCAN+rVV10": -0.75, "CCSD(T) on a cluster": -0.86, "HSE06-D3(BJ)": -0.79, "rev-vdW-DF2": -0.71, "RPBE": 0.11, "ωB97M-V on a cluster": -0.84}, {"member": "SiH₂(NEt₂)₂", "r²SCAN+rVV10": -1.18, "HSE06-D3(BJ)": -1.2, "rev-vdW-DF2": -1.07, "RPBE": 0.29}, {"member": "SiH₂(NHtBu)₂", "note": "Its own record lists a doubt.", "r²SCAN+rVV10": -1.11, "HSE06-D3(BJ)": -1.14, "rev-vdW-DF2": -1.02, "RPBE": 0.28, "ωB97M-V on a cluster": -1.18}, {"member": "SiH₂Cl₂", "note": "Its own record lists a doubt.", "r²SCAN+rVV10": -1.04, "CCSD(T) on a cluster": -1.1, "HSE06-D3(BJ)": -1.09, "rev-vdW-DF2": -1.0, "RPBE": -0.35, "ωB97M-V on a cluster": -1.07}, {"member": "SiH₂I₂", "r²SCAN+rVV10": -1.05, "CCSD(T) on a cluster": -1.25, "HSE06-D3(BJ)": -1.2, "rev-vdW-DF2": -1.02, "RPBE": -0.26, "ωB97M-V on a cluster": -1.22}, {"member": "SiH₂Me₂", "r²SCAN+rVV10": -0.76, "HSE06-D3(BJ)": -0.81, "rev-vdW-DF2": -0.75, "RPBE": -0.14}, {"member": "SiH₃(NiPr₂)", "note": "Its own record lists a doubt. In RPBE another of its products lies lower.", "r²SCAN+rVV10": -1.02, "HSE06-D3(BJ)": -1.05, "rev-vdW-DF2": -0.94, "RPBE": 0.11}, {"member": "SiH₃Me", "r²SCAN+rVV10": -0.68, "CCSD(T) on a cluster": -0.78, "HSE06-D3(BJ)": -0.71, "rev-vdW-DF2": -0.67, "RPBE": -0.19, "ωB97M-V on a cluster": -0.75}, {"member": "Si₂H₆", "r²SCAN+rVV10": -0.63, "CCSD(T) on a cluster": -0.77, "HSE06-D3(BJ)": -0.71, "rev-vdW-DF2": -0.65, "RPBE": -0.11, "ωB97M-V on a cluster": -0.74}], "agreement": {"margin": 0.03, "all methods but CCSD(T) on a cluster and RPBE and ωB97M-V on a cluster": {"on_each_member's_sign": {"agree": 10, "disagree": 0}, "on_each_pair's_order": {"agree": 34, "disagree": 1, "too_close_to_tell": 10}}, "all methods": {"on_each_member's_sign": {"agree": 6, "disagree": 4}, "on_each_pair's_order": {"agree": 13, "disagree": 24, "too_close_to_tell": 8}}, "HSE06-D3(BJ) against r²SCAN+rVV10": {"on_each_member's_sign": {"agree": 10, "disagree": 0}, "on_each_pair's_order": {"agree": 35, "disagree": 1, "too_close_to_tell": 9}, "mean_difference": -0.055, "mean_absolute_difference_as_percent_of_the_mean_size": 5.9, "mean_absolute_difference_in_changes_between_members_as_percent_of_their_mean_size": 16.7}, "rev-vdW-DF2 against r²SCAN+rVV10": {"on_each_member's_sign": {"agree": 10, "disagree": 0}, "on_each_pair's_order": {"agree": 36, "disagree": 0, "too_close_to_tell": 9}, "mean_difference": 0.045, "mean_absolute_difference_as_percent_of_the_mean_size": 5.2, "mean_absolute_difference_in_changes_between_members_as_percent_of_their_mean_size": 20.2}, "RPBE against r²SCAN+rVV10": {"on_each_member's_sign": {"agree": 6, "disagree": 4}, "on_each_pair's_order": {"agree": 14, "disagree": 22, "too_close_to_tell": 9}, "mean_difference": 0.88, "mean_absolute_difference_as_percent_of_the_mean_size": 94.2, "mean_absolute_difference_in_changes_between_members_as_percent_of_their_mean_size": 168.1}, "ωB97M-V on a cluster against r²SCAN+rVV10": {"on_each_member's_sign": {"agree": 7, "disagree": 0}, "on_each_pair's_order": {"agree": 16, "disagree": 2, "too_close_to_tell": 3}, "mean_difference": -0.0829, "mean_absolute_difference_as_percent_of_the_mean_size": 9.1, "mean_absolute_difference_in_changes_between_members_as_percent_of_their_mean_size": 22.1}, "CCSD(T) on a cluster against r²SCAN+rVV10": {"on_each_member's_sign": {"agree": 6, "disagree": 0}, "on_each_pair's_order": {"agree": 12, "disagree": 1, "too_close_to_tell": 2}, "mean_difference": -0.113, "mean_absolute_difference_as_percent_of_the_mean_size": 12.9, "mean_absolute_difference_in_changes_between_members_as_percent_of_their_mean_size": 23.9}}}]}